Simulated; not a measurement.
{"formula": "ZrCoIrAl", "space_group": "F-43m", "property": "magnetocrystalline anisotropy and orbital moments", "method": {"name": "r²SCAN with spin–orbit coupling, in the projected form, by second variation, summed by tetrahedra", "program": "dft", "known_error": "On 20 ferromagnetic metals in our tests, given their measured structures and orders, it had the measured easy direction for 16 and the anisotropy constant within a factor of two for 10, but another order can reverse its sign. r²SCAN has no unique form for spins that can tilt. On 60 random magnets with small cells, in the DFT code but with smearing, older PAW data and coarser k-meshes, the spin–orbit part in its multicollinear form, which we trust less, differed from the projected form's by a median of 21%, and had the other sign for 6. In the projected form, second variation came within 10% of self-consistent runs for 56 of the 58 of those that had both."}, "notes": ["With so heavy an element, second variation can be a third off a self-consistent result.", "The anisotropy is for 0 K, and includes the dipolar energy. We haven't tested the orbital moments against measurements.", "The remaining notes are on the crystal's structure and ground state.", "r²SCAN can give a metal moments that are too large, or that the real one lacks, and can choose the wrong order."], "structure": {"cell": {"a": 6.231}, "sites": [["Zr", "4a", 0, 0, 0], ["Co", "4c", 0.25, 0.25, 0.25], ["Ir", "4d", 0.75, 0.75, 0.75], ["Al", "4b", 0.5, 0.5, 0.5]], "relaxed_in": "r²SCAN", "starting_structure": "a calculated one from the Open Quantum Materials Database"}, "values": {"anisotropy_constant_MJ_per_m3": -1.61, "anisotropy_energy_meV_per_magnetic_atom": -0.61, "easy_plane_at_right_angles_to": "c", "direction_is_clear_of_the_k_point_error": true, "orbital_moments_μB": {"spins along c": {"Co": 0.033, "Ir": 0.022}, "spins along a": {"Co": 0.035, "Ir": 0.01}}}, "ground_state": {"method": "r²SCAN", "program": "dft", "energy_above_hull_meV_per_atom": 0, "magnetic_order": "antiferromagnetic"}, "notes_on_the_results": {"notes": ["In the calculated order, spins are opposed in 2/3 of the Co–Co pairs at 4.41 Å and in none at 6.23 Å. The real crystal's pattern can be another.", "Spin–orbit coupling is added to the collinear state by second variation. In r²SCAN the spin moments within atomic spheres are Co ±1.49, Ir ±0.08 μB.", "The spins lie in the plane at right angles to c. Along c they cost 0.61 meV per magnetic atom more, so K = −1.61 MJ/m³, to within about 0.11 from the k-points and how they are summed. The order has less symmetry than the crystal, and this is for the domain whose spins are reversed by the shortest step along [011] and kept by that along [110].", "In meV per magnetic atom, the energy along a less that along c is made of −0.61 from spin–orbit coupling in second variation with smearing, +0.01 from removing the smearing and −0.01 from the dipolar fields between the atoms (without a sample's shape). Half the change in each element's spin–orbit energy is Zr −0.15, Co −0.09, Ir −0.19, Al +0.00. That splits what two elements cause together equally between them, and would add up to the first part if second order were exact.", "Orbital moments are means over a site's atoms, projected on orthogonalised (Löwdin) atomic orbitals, in second variation, and positive where parallel to the atom's spin.", "The dipolar part is summed over the spin density of the run without spin–orbit coupling. It leaves out each atom's field on itself, taking an atom to be all the points that lie nearest to it.", "In its projected form, r²SCAN sees the spin density only along the direction that is being tested, so a tilt of the spins away from that direction has no exchange field.", "The finest k-mesh has 11,664 points. The directions' energies are summed on it by tetrahedra, which have no smearing but converge more slowly with the k-mesh. The density, the spin and orbital moments and the elements' shares have a Gaussian smearing of 0.1 eV. The PAW data and the cutoff, of 627 eV, are the defaults of the DFT code."]}, "run_times": {"this_property": ["r²SCAN single point (8 atoms, 432 k-points, spin-polarised): 24 s on 4 vCPUs (Intel Xeon).", "NumPy and SciPy, dipolar sum over the spin density: 4 s on 4 vCPUs (Intel Xeon).", "r²SCAN single point with force-theorem magnetic anisotropy, continued from the converged state, 2 runs (8 atoms, 432 k-points, spin-polarised): 3.3 min (3,456-point k-mesh for the non-self-consistent bands) and 6.8 min (11,664-point k-mesh for the non-self-consistent bands) on 4 vCPUs (Intel Xeon).", "Together these used 42 vCPU-minutes."]}}